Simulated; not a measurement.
{"formula": "Ba2CaIn2O6", "space_group": "I4/mmm", "property": "orbital make-up of the electronic states", "method": {"name": "r²SCAN, with Löwdin's projections of the states", "program": "our DFT code", "known_error": "In our tests on 61 crystals, our DFT code and VASP agreed within 0.05 eV on a centre and 1 point on a share nine times in ten, but another choice of orbitals often changes a share by 10 to 60% of itself, and typically moves a centre by 0.1 eV, or by 0.3 for an early metal's d and 0.7 for a metal's p."}, "notes": ["Our DFT code projects the states on free atoms' orbitals, made orthogonal by Löwdin's method, and our own script averages over energy, so counts and shares are approximate.", "A shell's centre is the mean energy of the middle 80% of its filled states, over all its element's atoms, and its marks are the means around their 10% and 90% points. Its count includes its share of the bonds, so a formally empty shell has one too.", "What a shell has below the lowest energy that is counted, as in the 2s bands of N, O and F, is left out, so its count can be short.", "Energies are from the valence-band top, and states are counted down to −12 eV, or −17 for Ba 5p and In 5s. A shell may have gaps between its marks, so its centre is a mean and needn't be a level. Weight in a distant band can pull a mark far out, and the centre too.", "The shares of the highest filled and the lowest empty state are means over any states that are degenerate with them. Those within 0.3 eV can differ, since a flatter band nearby can outweigh that state.", "The rest of the states lies in shells that aren't named, such as most elements' outer s, or in no orbital, as between the atoms. At the lowest empty state it is so large that the named shells are a poor description. Most metals' empty p shells aren't projected on, so their neighbours' counts and shares take in part of that weight.", "The empty d shells of Ba and Ca are projected on for the shares, and not for the counts.", "The d shells of Ba and Ca are wide enough to take in part of the neighbours' states, so their weight in the filled states can be too high.", "These states are calculated without spin–orbit coupling, which would split Ba 5p and In 5p.", "The remaining notes are on the crystal's structure and ground state.", "The gap of an oxide of Zn, Cd, In or tetravalent Sn in r²SCAN is often half the real one."], "structure": {"cell": {"a": 4.124, "c": 20.668}, "sites": [["Ba", "4e", 0, 0, 0.1803], ["Ca", "2a", 0, 0, 0], ["In", "4e", 0, 0, 0.4074], ["O", "4e", 0, 0, 0.3054], ["O", "8g", 0, 0.5, 0.0725]], "relaxed_in": "r²SCAN", "starting_structure": "a calculated one from the Open Quantum Materials Database"}, "values": {"filled_shells": {"Ba 5p": {"electrons_per_atom": 5.9, "centre_eV": -11.33, "lower_mark_eV": -11.7, "upper_mark_eV": -10.8}, "In 5s": {"electrons_per_atom": 0.6, "centre_eV": -5.14, "lower_mark_eV": -6.7, "upper_mark_eV": -3.5}, "In 5p": {"electrons_per_atom": 0.8, "centre_eV": -3.05, "lower_mark_eV": -6.2, "upper_mark_eV": -1.6}, "O 2p": {"electrons_per_atom": 5.2, "centre_eV": -1.79, "lower_mark_eV": -3.9, "upper_mark_eV": -0.8}}, "shares_within_0.3_eV_of_the_valence_band_top_percent": {"O 2p": 93, "the rest": 7}, "shares_within_0.3_eV_of_the_conduction_band_bottom_percent": {"In 5s": 35, "O 2p": 14, "In 5p": 13, "Ca 3d": 3, "Ba 5d": 1, "the rest": 35}, "shares_of_the_highest_filled_state_percent": {"O 2p": 93, "the rest": 7}, "shares_of_the_lowest_empty_state_percent": {"In 5s": 35, "In 5p": 12, "O 2p": 9, "Ca 3d": 3, "the rest": 41}}, "ground_state": {"method": "r²SCAN", "program": "our DFT code", "energy_above_hull_meV_per_atom": 35, "magnetic_order": "none"}, "notes_on_the_results": {"notes": ["The highest energy at which Ba 5p holds most of the states is −11.06 eV, and the next band begins 4.35 eV above that."]}, "run_times": {"this_property": ["Our DFT code, r²SCAN single point with density of states, 2 runs (11 atoms, 6×6×6 k-mesh, 14×14×14 k-mesh for the density of states): 16 to 22 s each on 16 vCPUs (AMD EPYC).", "Of these, the runs added for the analysis of the shells (methods run: r²SCAN) used 5.9 vCPU-minutes.", "Of these, the runs added for the analysis of the band edges (methods run: r²SCAN) used 4.3 vCPU-minutes.", "A calculation may also rest on runs that weren't added for it."]}}